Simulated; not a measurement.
{"formula": "Lu3Ga5O12", "space_group": "Ia-3d", "property": "point defect", "of": {"defect": "interstitial Ga"}, "method": {"name": "HSE06 supercell at one k-point, with the atoms held where r²SCAN left them after a search in PBEsol, and corrected for its size", "program": "VASP 6.6.1, with our DFT code for the band gap and the permittivities, and pydefect 0.10.1 for the correction"}, "notes": ["Charges from +3 to +1 were calculated, in a supercell of 80 atoms whose images lie 10.5 Å apart. There, at one mean-value k-point, away from Γ, VASP relaxed eight defect structures with PBEsol, and then, with r²SCAN, the best at each charge that the defect held. A relaxation stops, often at its first step in the second functional, once it is predicted to gain under 4 meV more in the first or 8 meV in the second, and that gain is counted. One that runs out of steps may have up to 50 meV left. The size correction (after Kumagai and Oba) uses a static permittivity of 13.2.", "Only its likeliest places were calculated, so a lower one may have been missed. Only the nearest neighbours are listed, so longer bonds may be left out.", "The remaining notes are on the crystal's structure and ground state.", "The gap in r²SCAN is typically 20 to 30% too narrow, by our tests."], "caution": "Some of these results are doubtful; see the notes after them.", "structure": {"cell": {"a": 12.172}, "sites": [["Lu", "24c", 0.125, 0, 0.25], ["Ga", "16a", 0, 0, 0], ["Ga", "24d", 0.375, 0, 0.25], ["O", "96h", 0.0266, 0.0569, 0.6505]], "relaxed_in": "r²SCAN", "starting_structure": "a calculated one from the Materials Project"}, "values": {"host_band_gap_eV": 5.2, "stable_charges": [3, 1, 0], "further_charges_may_be_stable": true, "transition_levels": [{"charges": "+3/+1", "above_valence_band_eV": 4.01, "below_conduction_band_eV": 1.19}, {"charges": "+1/0", "above_valence_band_eV": 5.18, "below_conduction_band_eV": 0.03, "kind": "shallow donor"}]}, "ground_state": {"method": "r²SCAN", "program": "our DFT code", "energy_above_hull_meV_per_atom": 0, "magnetic_order": "none"}, "notes_on_the_results": {"notes": ["VASP then ran HSE06 on four of the defect's structures and on the perfect cell, with the atoms held. Those are the states that were stable in r²SCAN or might become so, and the hybrid hasn't tested any other charge. The valence-band top is the perfect cell's highest level, moved by r²SCAN's step from its k-point to the true top, and the gap of 5.2 eV is HSE06's by our DFT code.", "As the Fermi level rises through the gap, the defect's charge goes from +3 to +1, then 0. (+3/+1) lies 4.01 eV above the valence-band top and 1.19 eV below the conduction-band bottom. It takes more than one electron at once (negative U), and there the charge +2 lies 0.15 eV higher. (+1/0) is shallow: no supercell had that charge, and a hydrogen-like model with a calculated band mass of 0.32 free-electron masses binds it by roughly 0.025 eV. No negative state was found to be stable in the gap.", "Counting from the valence-band top, the study from r²SCAN's energies, in the same gap, has (+3/+2) at 3.67 eV; (+2/+1) unsettled at 4.16 eV; (+1/0) shallow, about 0.025 eV from the conduction-band bottom by a hydrogen-like model. That study's energy at a charge of +2 isn't plain r²SCAN's, whose self-interaction tends to spread a carrier. The trapped electron's energy is taken from its orbital, as calculated in the same structure without that carrier. Not all of that study's levels are settled.", "At a charge of +3, it has 5 O at 1.79 to 2.08 Å, and one Ga atom has moved 1.3 Å away from it. At a charge of +1, it has 3 O at 1.89 to 2.18 Å, and one Ga atom has moved 1.0 Å away from it.", "With self-interaction taken out, the study in r²SCAN traps an electron 1.53 eV from the conduction-band bottom, at a charge of +2. Methods can differ by half an eV or more on such a carrier, even on one structure.", "No run was made at a charge of 0, so a deeper state there isn't ruled out. No run was made at a negative charge, since the search stops where PBEsol shows no level of the defect's own for more electrons, so such a state isn't ruled out.", "A shallow level's depth isn't the hybrid's own, since the model takes its mass and permittivity from the study in r²SCAN. HSE06 often makes so wide a gap too narrow, by a few tenths of an eV or, in the widest, by over 2 eV, so levels may lie further from one edge or both than is given, and one just inside the true gap may be missed."], "on_the_method": {"known_error": "This sort of defect wasn't checked systematically, but donors' levels deeper than 0.1 eV were 0.3 eV from measured ones on average, and anion vacancies' 0.5 eV."}}, "run_times": {"this_property": ["Our DFT code, r²SCAN single point (80 atoms, 3×3×3 k-mesh): 17 s on 16 vCPUs (AMD EPYC).", "Our DFT code, HSE06 single point (80 atoms, 2×2×2 k-mesh): 3.9 min on 32 vCPUs (AMD EPYC).", "Our DFT code, r²SCAN single point with band energies (80 atoms, 3×3×3 k-mesh, bands at 4 k-points): 20 s on 16 vCPUs (AMD EPYC).", "Our DFT code, r²SCAN DFPT Γ-point phonons, permittivity and Born charges with their ground state (80 atoms, 3×3×3 k-mesh, further k-points of its own for the field's response): 8.7 min on 16 vCPUs (AMD EPYC).", "pydefect, finite-size charge corrections, 24 runs: 2 to 4 s each on 4 vCPUs, summing to 57 s.", "Its runs, timed or not, include those on the perfect crystal, and the semilocal search for the defect's structures."]}}